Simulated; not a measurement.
{"formula": "BiPd2Te2", "space_group": "P6_3/mmc", "property": "orbital make-up of the electronic states", "method": {"name": "r²SCAN+rVV10, with Löwdin's projections of the states", "program": "our DFT code", "known_error": "In our tests on 61 crystals, our DFT code and VASP agreed within 0.05 eV on a centre and 1 point on a share nine times in ten, but another choice of orbitals often changes a share by 10 to 60% of itself, and typically moves a centre by 0.1 eV, or by 0.3 for an early metal's d and 0.7 for a metal's p."}, "notes": ["Our DFT code projects the states on free atoms' orbitals, made orthogonal by Löwdin's method, and our own script averages over energy, so counts and shares are approximate.", "A shell's centre is the mean energy of the middle 80% of its filled states, over all its element's atoms, and its marks are the means around their 10% and 90% points. Its count includes its share of the bonds, so a formally empty shell has one too.", "Energies are from the Fermi level, and states are counted down to −12 eV, or −17 for Bi 6s, Bi 6p, Te 5s and Te 5p. A shell may have gaps between its marks, so its centre is a mean and needn't be a level. Weight in a distant band can pull a mark far out, and the centre too.", "Densities of states are of both spins, and are converged to about 5%, except beside narrow peaks and in dips. Those at the Fermi level are averaged over about 0.1 eV, so beside a steep edge they take in its tail.", "The rest of the states lies in shells that aren't named, such as most elements' outer s, or in no orbital, as between the atoms. Most metals' empty p shells aren't projected on, so their neighbours' counts and shares take in part of that weight.", "These states are calculated without spin–orbit coupling, which would split Bi 6p and Te 5p."], "structure": {"cell": {"a": 4.19, "c": 15.664}, "sites": [["Bi", "2c", "1/3", "2/3", 0.25], ["Pd", "4e", 0, 0, 0.1571], ["Te", "4f", "1/3", "2/3", 0.5794]], "relaxed_in": "r²SCAN+rVV10", "starting_structure": "a calculated one from the Alexandria database"}, "values": {"filled_shells": {"Bi 6s": {"electrons_per_atom": 1.8, "centre_eV": -11.18, "lower_mark_eV": -12.6, "upper_mark_eV": -5.0}, "Bi 6p": {"electrons_per_atom": 3.0, "centre_eV": -3.6, "lower_mark_eV": -6.0, "upper_mark_eV": -0.9}, "Pd 4d": {"electrons_per_atom": 9.3, "centre_eV": -3.34, "lower_mark_eV": -4.9, "upper_mark_eV": -1.7}, "Te 5s": {"electrons_per_atom": 1.9, "centre_eV": -11.43, "lower_mark_eV": -12.5, "upper_mark_eV": -6.5}, "Te 5p": {"electrons_per_atom": 4.1, "centre_eV": -3.13, "lower_mark_eV": -5.4, "upper_mark_eV": -0.6}}, "states_at_the_fermi_level_per_eV_per_atom": 0.48, "mean_states_per_eV_per_atom_in_ranges_from_the_fermi_level": {"−1.5 to 0 eV": 0.6, "−0.3 to 0 eV": 0.49, "0 to 0.3 eV": 0.49, "0 to 1.5 eV": 0.38}, "shares_at_the_fermi_level_percent": {"Te 5p": 54, "Pd 4d": 25, "Bi 6p": 12, "Bi 6s": 2, "Te 5s": 2, "the rest": 5}, "states_at_the_fermi_level_per_eV_per_atom_of_its_element": {"Bi 6s": 0.053, "Bi 6p": 0.28, "Pd 4d": 0.3, "Te 5s": 0.026, "Te 5p": 0.65}}, "ground_state": {"method": "r²SCAN+rVV10", "program": "our DFT code", "energy_above_hull_meV_per_atom": 30, "magnetic_order": "none"}, "notes_on_the_results": {"notes": ["Within 1.5 eV of the Fermi level the density of states, per eV and atom and averaged over about 0.1 eV, is highest (0.83) at −1.45 eV. Within 1.5 eV of the Fermi level it is lowest (0.14) at the upper end of that range."]}, "run_times": {"this_property": ["Our DFT code, r²SCAN+rVV10 single point with density of states (10 atoms, 300 k-points, 1,620-point k-mesh for the density of states): 22 s on 16 vCPUs (AMD EPYC)."]}}